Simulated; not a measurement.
{"material": "amorphous SiO₂/largely crystalline HfO₂ with an oxide layer of 75% La and 25% Sn", "family": "dipole layers between amorphous silica and largely crystalline hafnia", "design": {"dopant": "Sn", "codopant": "La", "share": 75}, "added_cations_1e14_per_cm2": {"La": 5.44, "Sn": 1.81}, "method": "Learned potentials made this structure. NEP89 quenched the two films, and PET-MAD relaxed them, and then, with every mass set to 25 u, melted the middle of the stack at 5000 K, held it at 3200 K for 4.5 ps, cooled it to 1400 K in 9 ps and then to 100 K, and relaxed it. r²SCAN at 500 eV (PAW, Γ point, dipole correction) then relaxed it for up to 12 steps, towards 0.12 eV/Å. Atoms tagged 0 stayed where the potentials put them, and those tagged 2 moved as one body. The undoped stacks' and crystalline oxides' values were calculated beforehand in the DFT code, with the same PAW files. A threshold shift is the vacuum step of a blank, which is the same stack with a layer of HfO₂, less this stack's.", "check_against_measurements": "This method missed its check: for six elements, differences between mean shifts were 0.32 V off, where 0.25 was allowed and predicting no change gives 0.44. That supports a large change's direction, and not its size. The other quantities are unchecked. No measured shift was compared for Sn.", "limits": "There is no silicon channel, gate metal or fixed charge, and the layer was put at the interface by hand. The potentials have no explicit long-range electrostatics. PET-MAD's energies favour large dipoles more than r²SCAN's do, so it probably exaggerates differences between layers. The slab's free faces can set its gap. The melt's height is fixed by an assumed volume for each oxide, which the added thickness mostly repeats.", "note": "This is one small glass. Its step scatters from glass to glass by 0.6 to 1.2 V, depending on the layer, so only the mean of many is a prediction. A state's shares are as the DFT code divides it among the atoms, and another division would give other shares.", "zero_of_the_shifts": "The blank only adds HfO₂ to HfO₂, which should shift nothing, yet its vacuum step lies 0.26 ± 0.05 V from that of the stack with no layer, for an unknown cause. So the zero of these shifts is unsure by about that much, and those from the blank were mostly more negative than the measured ones.", "threshold_shift_of_all_cells_V": {"mean": -0.511, "standard_error": 0.065, "cells": 123, "mean_from_the_stack_with_no_layer": -0.237}, "r2SCAN": {"vacuum_step_hafnia_less_silica_eV": 0.494, "slab_gap_eV": 2.524, "highest_filled_state_shares": {"O": 0.95, "Si": 0.0, "Hf": 0.05, "La": 0.0, "Sn": 0.0}, "lowest_empty_state_shares": {"O": 0.6, "Si": 0.04, "Hf": 0.02, "La": 0.03, "Sn": 0.31}, "threshold_shift_V": -1.784, "largest_force_left_eV_per_angstrom": 0.522, "dopants": {"La": {"effective_coordination_number": 5.25, "oxygen_bond_angstrom": 2.434, "share_of_its_oxygens_on_Si": 0.3, "share_of_its_oxygens_on_Hf": 0.7}, "Sn": {"effective_coordination_number": 3.94, "oxygen_bond_angstrom": 1.968, "share_of_its_oxygens_on_Si": 0.29, "share_of_its_oxygens_on_Hf": 0.29}}, "Si_O_Si_bridges": 44, "oxygens_on_one_Si": 8, "O_O_bonds": 0}, "structure_from_the_learned_potentials": {"cell_angstrom": [10.5, 10.5, 30.0], "elements": "O Si O Si O O O Si Si Si Si O O O O O O O Si O O O O O O O O Si Si O O O Si Si Si Si O O O O O Si O Si Si O O Si O O O Si Si Si O O Si O O O O O O O O O O Si Si O O Si O O O Hf Hf O O O O Hf Hf O O Hf O O O Hf Hf O Hf O O O O O O Hf Hf Hf O Hf Hf O O O O O O O O O Hf Hf Hf O O O O Hf Hf O O O Hf O O Hf O Hf Hf O Hf O O O O Hf O O O O La O O O La O O Sn La O O Sn O O O O La O La O La", "tags": "000111001000100001110011001000101100001100001110000111111100111110111110122111221122221221111121112222111211111111122221222222111121212122122222111111111111111111111", "positions_angstrom": [[5.39, 8.342, 6.032], [2.246, 3.444, 6.116], [2.34, 6.485, 8.1], [2.303, 8.936, 11.663], [9.101, 5.221, 10.916], [5.787, 9.289, 13.204], [1.194, 2.421, 5.398], [0.856, 8.887, 6.614], [7.788, 4.478, 10.267], [4.861, 2.137, 6.73], [2.404, 6.354, 6.471], [0.125, 1.775, 7.724], [7.192, 0.433, 10.306], [1.341, 10.381, 6.177], [5.27, 7.155, 8.348], [6.27, 3.005, 6.742], [5.158, 4.375, 8.591], [3.182, 3.684, 10.087], [1.576, 1.305, 11.459], [5.585, 6.78, 12.744], [3.773, 2.955, 5.824], [7.704, 4.504, 8.626], [9.365, 9.645, 10.875], [4.025, 4.721, 12.272], [3.962, 6.274, 6.102], [1.108, 8.76, 8.212], [2.443, 8.082, 10.309], [6.443, 4.4, 7.595], [5.823, 9.786, 6.646], [7.312, 9.922, 6.057], [6.866, 1.605, 12.692], [1.628, 7.661, 5.876], [5.615, 5.2, 12.345], [6.842, 1.794, 11.091], [0.986, 2.712, 8.704], [5.941, 8.342, 9.203], [6.418, 5.698, 6.603], [5.719, 9.681, 8.274], [0.218, 0.851, 12.256], [0.842, 8.76, 12.32], [4.353, 1.982, 8.282], [0.433, 1.247, 6.22], [5.031, 0.62, 6.172], [8.786, 10.09, 6.61], [10.047, 9.798, 12.364], [5.204, 8.407, 10.644], [3.481, 8.435, 12.641], [1.553, 7.498, 9.114], [9.752, 8.802, 6.347], [9.444, 0.815, 5.758], [1.853, 4.984, 5.781], [2.728, 4.03, 11.597], [0.132, 5.159, 10.367], [5.073, 8.251, 12.246], [1.762, 3.829, 14.995], [2.225, 2.597, 12.261], [3.016, 7.451, 15.85], [5.41, 2.422, 10.595], [0.121, 3.906, 9.351], [8.699, 10.322, 8.225], [7.534, 8.369, 9.526], [6.438, 5.124, 10.924], [6.441, 4.422, 13.456], [0.348, 6.617, 9.725], [1.374, 1.715, 9.924], [2.088, 3.343, 7.715], [1.334, 4.941, 11.516], [8.248, 9.842, 9.714], [4.54, 3.116, 9.405], [7.947, 2.932, 10.723], [2.351, 6.727, 14.613], [5.295, 6.881, 6.746], [7.994, 4.225, 17.741], [7.782, 0.598, 24.598], [7.453, 9.348, 22.784], [6.706, 4.689, 19.203], [7.669, 8.43, 18.932], [0.877, 7.554, 20.954], [10.222, 0.603, 24.547], [4.925, 9.355, 22.588], [0.126, 7.114, 16.247], [9.44, 2.775, 17.485], [1.091, 4.098, 23.073], [2.531, 4.097, 24.599], [4.972, 7.603, 24.546], [8.927, 5.848, 24.173], [4.143, 1.227, 16.718], [7.781, 4.098, 24.602], [2.204, 2.348, 22.785], [7.704, 1.184, 19.693], [9.111, 6.084, 17.128], [2.819, 6.59, 17.254], [6.169, 1.134, 16.954], [6.202, 0.74, 21.018], [2.532, 0.597, 24.599], [9.871, 1.506, 15.918], [8.666, 9.965, 20.059], [0.982, 0.531, 20.858], [7.454, 2.35, 22.786], [3.676, 5.848, 24.174], [3.677, 9.347, 24.173], [6.341, 4.1, 23.074], [1.747, 0.67, 14.645], [10.13, 5.889, 20.417], [0.048, 9.239, 20.267], [2.204, 9.348, 22.785], [0.813, 4.245, 20.995], [6.455, 7.987, 20.612], [6.057, 10.1, 15.761], [8.256, 5.363, 20.219], [6.327, 10.059, 18.739], [6.005, 3.897, 20.936], [6.023, 2.384, 18.889], [0.202, 5.275, 18.595], [4.637, 2.401, 20.469], [1.09, 0.598, 23.074], [8.927, 2.349, 24.175], [10.222, 4.104, 24.543], [10.176, 2.355, 22.589], [2.843, 2.899, 19.722], [7.782, 7.598, 24.598], [1.091, 7.598, 23.071], [8.927, 9.348, 24.174], [2.531, 7.597, 24.597], [10.175, 9.358, 22.587], [10.175, 5.857, 22.588], [5.113, 9.478, 20.443], [0.67, 9.671, 18.412], [8.108, 1.194, 17.733], [4.716, 6.954, 18.0], [2.204, 5.847, 22.784], [0.78, 2.44, 20.233], [6.341, 7.598, 23.073], [3.827, 0.522, 20.153], [6.34, 0.598, 23.072], [9.559, 3.313, 13.66], [7.454, 5.848, 22.787], [10.222, 7.603, 24.544], [0.857, 2.345, 18.175], [3.676, 2.347, 24.175], [4.926, 2.354, 22.59], [4.971, 4.102, 24.546], [4.972, 0.6, 24.545], [4.925, 5.857, 22.589], [0.308, 5.684, 14.405], [4.71, 5.115, 18.634], [8.329, 6.183, 15.307], [10.123, 4.365, 16.34], [10.461, 9.444, 16.111], [4.719, 7.467, 15.966], [9.265, 9.485, 13.714], [0.622, 2.278, 14.59], [2.08, 4.381, 17.571], [9.269, 2.456, 19.681], [6.804, 2.442, 15.614], [7.634, 2.936, 13.958], [9.436, 7.588, 19.319], [8.351, 8.51, 16.983], [6.803, 6.679, 18.135], [2.594, 0.041, 11.498], [7.031, 8.111, 14.964], [2.612, 9.03, 16.069], [2.701, 0.204, 18.202], [4.014, 8.495, 19.06], [3.987, 10.486, 14.633]]}, "structure_after_r2SCAN": {"cell_angstrom": [10.5, 10.5, 30.0], "elements": "O Si O Si O O O Si Si Si Si O O O O O O O Si O O O O O O O O Si Si O O O Si Si Si Si O O O O O Si O Si Si O O Si O O O Si Si Si O O Si O O O O O O O O O O Si Si O O Si O O O Hf Hf O O O O Hf Hf O O Hf O O O Hf Hf O Hf O O O O O O Hf Hf Hf O Hf Hf O O O O O O O O O Hf Hf Hf O O O O Hf Hf O O O Hf O O Hf O Hf Hf O Hf O O O O Hf O O O O La O O O La O O Sn La O O Sn O O O O La O La O La", "tags": "000111001000100001110011001000101100001100001110000111111100111110111110122111221122221221111121112222111211111111122221222222111121212122122222111111111111111111111", "positions_angstrom": [[5.39, 8.342, 6.032], [2.246, 3.444, 6.116], [2.34, 6.485, 8.1], [2.364, 8.929, 11.651], [9.104, 5.248, 10.885], [5.803, 9.387, 13.11], [1.194, 2.421, 5.398], [0.856, 8.887, 6.614], [7.794, 4.491, 10.26], [4.861, 2.137, 6.73], [2.404, 6.354, 6.471], [0.125, 1.775, 7.724], [7.248, 0.422, 10.348], [1.341, 10.381, 6.177], [5.27, 7.155, 8.348], [6.27, 3.005, 6.742], [5.158, 4.375, 8.591], [3.212, 3.705, 10.097], [1.662, 1.285, 11.389], [5.657, 6.827, 12.702], [3.773, 2.955, 5.824], [7.704, 4.504, 8.626], [9.436, 9.583, 10.803], [4.07, 4.763, 12.252], [3.962, 6.274, 6.102], [1.108, 8.76, 8.212], [2.459, 8.07, 10.294], [6.443, 4.4, 7.595], [5.823, 9.786, 6.646], [7.312, 9.922, 6.057], [6.938, 1.684, 12.701], [1.628, 7.661, 5.876], [5.655, 5.251, 12.322], [6.885, 1.805, 11.096], [0.986, 2.712, 8.704], [5.941, 8.342, 9.203], [6.418, 5.698, 6.603], [5.719, 9.681, 8.274], [0.282, 0.841, 12.124], [0.894, 8.757, 12.315], [4.353, 1.982, 8.282], [0.433, 1.247, 6.22], [5.031, 0.62, 6.172], [8.786, 10.09, 6.61], [10.108, 9.821, 12.279], [5.202, 8.436, 10.628], [3.502, 8.37, 12.623], [1.553, 7.498, 9.114], [9.752, 8.802, 6.347], [9.444, 0.815, 5.758], [1.853, 4.984, 5.781], [2.763, 4.064, 11.616], [0.138, 5.16, 10.365], [5.098, 8.274, 12.238], [1.924, 4.138, 14.43], [2.28, 2.581, 12.188], [3.339, 7.714, 15.812], [5.44, 2.398, 10.583], [0.121, 3.906, 9.351], [8.699, 10.322, 8.225], [7.536, 8.364, 9.508], [6.439, 5.141, 10.878], [6.508, 4.467, 13.394], [0.346, 6.619, 9.714], [1.459, 1.697, 9.859], [2.088, 3.343, 7.715], [1.364, 4.969, 11.485], [8.265, 9.827, 9.713], [4.554, 3.113, 9.417], [7.972, 2.94, 10.682], [2.76, 6.593, 14.861], [5.295, 6.881, 6.746], [8.35, 4.79, 17.522], [8.196, 1.258, 24.39], [7.868, 10.008, 22.577], [7.121, 5.299, 19.034], [8.029, 8.949, 18.843], [1.303, 8.21, 20.75], [10.637, 1.263, 24.339], [5.34, 10.015, 22.381], [0.5, 7.503, 15.984], [9.71, 3.259, 17.248], [1.506, 4.758, 22.866], [2.945, 4.757, 24.392], [5.387, 8.263, 24.339], [9.342, 6.508, 23.966], [4.448, 1.599, 16.517], [8.196, 4.758, 24.394], [2.619, 3.008, 22.578], [8.066, 1.799, 19.541], [9.44, 6.614, 16.924], [3.082, 7.169, 17.357], [6.466, 1.49, 16.872], [6.577, 1.361, 20.826], [2.946, 1.257, 24.392], [10.075, 1.924, 15.712], [9.021, 10.584, 19.886], [1.353, 1.216, 20.614], [7.868, 3.01, 22.579], [4.091, 6.508, 23.967], [4.092, 10.007, 23.966], [6.756, 4.76, 22.867], [1.894, 0.943, 14.505], [10.561, 6.56, 20.204], [0.418, 9.89, 20.098], [2.618, 10.008, 22.577], [1.236, 4.923, 20.772], [6.83, 8.588, 20.483], [6.375, 10.505, 15.594], [8.662, 6.094, 19.961], [6.682, 10.563, 18.562], [6.534, 4.422, 20.728], [6.321, 2.876, 18.668], [0.478, 5.885, 18.34], [5.007, 3.055, 20.266], [1.505, 1.258, 22.866], [9.342, 3.009, 23.967], [10.637, 4.764, 24.336], [10.591, 3.016, 22.382], [3.156, 3.407, 19.459], [8.197, 8.258, 24.391], [1.506, 8.259, 22.864], [9.342, 10.008, 23.966], [2.946, 8.257, 24.39], [10.59, 10.018, 22.38], [10.59, 6.517, 22.38], [5.464, 10.097, 20.279], [1.061, 10.267, 18.223], [8.445, 1.664, 17.601], [4.988, 7.474, 18.041], [2.618, 6.507, 22.577], [1.085, 3.133, 20.024], [6.756, 8.258, 22.866], [4.22, 1.17, 20.054], [6.755, 1.258, 22.865], [9.698, 3.479, 13.344], [7.869, 6.508, 22.58], [10.637, 8.264, 24.337], [1.141, 2.946, 17.931], [4.091, 3.008, 23.968], [5.341, 3.014, 22.383], [5.386, 4.762, 24.339], [5.387, 1.26, 24.338], [5.34, 6.517, 22.382], [0.521, 6.065, 14.154], [5.092, 5.644, 18.682], [8.693, 6.577, 15.07], [10.489, 4.805, 16.076], [10.862, 9.835, 15.996], [5.012, 7.809, 15.949], [9.302, 9.594, 13.617], [0.797, 2.564, 14.316], [2.253, 5.009, 17.081], [9.585, 3.108, 19.46], [7.191, 2.826, 15.595], [7.841, 3.085, 13.834], [9.85, 8.276, 19.205], [8.758, 8.806, 16.83], [7.078, 7.26, 18.007], [2.674, 0.019, 11.432], [7.309, 8.469, 14.869], [2.843, 9.245, 15.636], [2.948, 1.061, 18.194], [4.329, 9.071, 19.021], [4.24, 10.804, 14.549]]}, "run_times": ["melt and quench of 2 cells with the learned potential PET-MAD, 64 runs (165 atoms): 2,073 to 5,273 s each on 4 vCPUs (AMD EPYC, Intel Xeon).", "r²SCAN relaxation, 128 runs (165 atoms): 131 to 2,076 s each on 16 vCPUs (AMD EPYC, Intel Xeon).", "HSE06 single point, 4 runs (165 atoms): 405 to 463 s each on 16 vCPUs (AMD EPYC)."]}